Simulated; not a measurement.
{"film": "amorphous In–Zn oxide (In:Zn = 5:1)", "defect": "one added H", "method": "Plane-wave PAW DFT in VASP 6.6.1, with the potentials In_d, Ga_d_GW, Zn, O and H, at 450 eV, in a periodic amorphous cell of about 72 metal atoms, made self-consistent at the one k-point (¼, ¼, ¼). Each run begins with a rough one in PBEsol, which in a charged cell gives a BRMIX warning, as it starts from neutral atoms. Every run is a single point at a structure that r²SCAN relaxed in our DFT code, in a cell that a learned potential had quenched. A defect's structure is a minimum from a search about one site. It needn't be the lowest there, nor its charge the stable one. The cell has one defect for about 100 O, and a uniform background cancels any charge. Its O are matched to the perfect film's by the least movement, which also names any vacant site, and a distance from the defect is from the nearest of that site and its H. r²SCAN and LAK are meta-GGAs, and HSE06 is a screened hybrid. A quadrupole coupling, as NMR sees it, is C_Q = eQV_zz/h, where V_zz is the largest principal value in size of the electric field gradient at the nucleus, with the atoms at rest and no spin. η is that tensor's asymmetry, from 0 to 1, and near 1 the sign of C_Q means little. Q is 2.85783 for ²H, −25.58 for ¹⁷O, 772 for ¹¹⁵In, 107 for ⁷¹Ga and 122 for ⁶⁷Zn, in mb (Pyykkö, Mol. Phys. 116, 1328, 2018), the last good to 8%. The cores are frozen, so their polarisation is left out. The atoms described are any H, any hydroxyl's O, the nearest metal to any H on metal and, where electrons are trapped, the nearby metal or pair of metals whose spheres gain most s electrons in r²SCAN. Beside an H, those must also match the metals that hold the electrons in our DFT code. If that leaves no O or no metal, the most changed one is added, which is that within 4 Å whose 1s level the defect moves most, up or down. In, Ga and Zn count as bonded to O within 2.65, 2.35 and 2.5 Å, and to H within 2.45, 2.2 and 2.25, and H to O within 1.3.", "film's_making": "The film is modelled by 7 cubic, periodic and stoichiometric cells of 174 atoms, with no surface and no hydrogen of their own. A learned potential cooled each from a melt, at 30 K/ps from 1,900 to 700 K, at no pressure. Most compositions were cooled more slowly, but those like this one then tend to crystallise. 1 more of this film's cells was dropped for beginning to crystallise. r²SCAN relaxed the cells to zero pressure, though a cube keeps a shear stress of about 1 GPa, and aged them: it put a vacancy (neutral, and +2) or a proton at each O, or a hydride beside each metal atom, relaxed, undid that and relaxed again, and kept any form that was over 0.04 eV lower with no O–O or metal–metal bond. A wider search can still find lower ones. A sputtered or ALD film isn't made so, and its structure may differ.", "known_errors": "Against PySCF's r²SCAN with all electrons in 11 small molecules, the gradients at In, Ga and Zn were on average 10 to 12% too small with the usual potentials, and 2 to 4% with semicore ones, which free the next s and p shells. With either they were about 4% too small at O, and 3% too large at H. In four cells of amorphous InGaZnO₄, semicore potentials raised In's by 10%, Ga's by 9% and Zn's by 4%. No value here is corrected for that. In five defects' cells with the usual potentials, a cutoff of 600 eV or four k-points moved an element's in r²SCAN by under 1% on average. No larger cell was tried, and no second code has repeated a film.", "lab_check": "Against seven measured couplings of Zn, Ga and O in crystalline oxides and hydroxides, r²SCAN's median miss was 20%, which misses our bar of 15%, LAK's 20% and HSE06's 18%. r²SCAN's were 20 to 26% too small at three Ga, 43% at the one Zn, and up to 17% too large at three O. With semicore potentials, which we tried afterwards, its median miss was 18%. We found none at In or H, or in a film.", "series": "Quadrupole couplings: added H atoms in amorphous In–Zn oxide (In:Zn = 5:1)", "cell": {"name": "cell 6, site 133", "atoms_with_no_defect": "In60 Zn12 O102", "side_Å": 13.24, "film's_density_g/cm³": 6.63}, "charge": "−1", "hydrogen_is": "H on metal", "atoms_within_4_Å_of_the_defect_or_described_below,_by_their_numbers_in_this_cell,_xyz_in_Å": "H 174: 0.00 0.00 0.00; In 31: 0.80 -1.47 0.80; In 12: -0.39 0.55 -1.76; O 87: -1.24 -2.21 0.66; O 168: 0.93 -0.05 2.50; O 116: 0.32 2.37 -1.31; O 122: -2.39 1.00 -0.85; O 133: 2.75 -0.63 0.42; O 129: -0.62 -1.45 -2.44; O 96: 1.62 0.16 -2.53; O 109: -2.46 0.33 1.82; In 0: -2.97 -0.84 0.06; O 75: 1.20 -2.76 -0.93; In 21: -0.73 1.03 3.02; Zn 63: 2.72 0.80 1.81; In 15: -0.98 -3.18 -1.23; In 26: -2.66 2.29 0.92; O 151: -1.03 2.81 2.11; O 73: 3.10 2.08 0.16; In 16: 3.56 0.44 -1.30; In 30: 1.69 -1.87 -3.01; O 171: 1.77 -2.64 2.33", "about_this_form": ["This form came from a search for H on metal, which usually isn't the lowest at this charge: in r²SCAN a hydroxyl beside a metal–metal bond is often lower."], "nuclei": [{"nucleus": "²H of atom 174", "is": "an H on metal", "neighbours_(and_how_many_O_each_metal_has)": "In at 1.85 Å (5 O), In at 1.88 Å (5 O); nearest O at 2.62 and 2.67 Å", "C_Q_MHz": {"r²SCAN": 0.067, "LAK": 0.069, "HSE06": 0.068}, "η": {"r²SCAN": 0.21, "LAK": 0.2, "HSE06": 0.21}}, {"nucleus": "¹⁷O of atom 116", "is": "the most changed O within 4 Å", "neighbours_(and_how_many_O_each_metal_has)": "In at 2.01 Å (5 O), In at 2.02 Å (6 O), In at 2.08 Å (6 O)", "from_the_defect_Å": 2.73, "in_the_perfect_film": "In at 2.00 Å (5 O), In at 2.08 Å (6 O), In at 2.12 Å (6 O)", "moved_from_there_Å": 0.3, "in_the_perfect_film_in_r²SCAN": {"C_Q_MHz": 3.66, "η": 0.54}, "C_Q_MHz": {"r²SCAN": 4.77, "LAK": 4.26, "HSE06": 5.1}, "η": {"r²SCAN": 0.07, "LAK": 0.06, "HSE06": 0.1}}, {"nucleus": "¹¹⁵In of atom 31", "is": "the nearest metal to an H on metal", "neighbours": "O at 2.16, 2.16, 2.17, 2.20 and 2.22 Å; H at 1.85 Å; nearest metal Zn at 3.08 Å", "from_the_defect_Å": 1.85, "in_the_perfect_film": "O at 2.08, 2.10, 2.11, 2.17 and 2.18 Å; nearest metal Zn at 3.04 Å", "moved_from_there_Å": 0.15, "in_the_perfect_film_in_r²SCAN": {"C_Q_MHz": 211, "η": 0.88}, "C_Q_MHz": {"r²SCAN": -117, "LAK": -117, "HSE06": -123}, "η": {"r²SCAN": 0.94, "LAK": 0.94, "HSE06": 0.93}}], "other_atoms_within_4_Å": {"columns": "the atom (and its neighbours), its distance from the defect in Å, C_Q in MHz in the perfect film in r²SCAN, the same here in r²SCAN, LAK and HSE06, and η here in r²SCAN", "rows": ["In 12 (5 O and 1 H, was 5 O) 1.88 327 -197 -196 -208 0.33", "O 87 (In4) 2.62 -3.34 -2.01 -1.85 -2.16 0.67", "O 168 (In2Zn2) 2.67 -1.73 -2.39 -2.21 -2.55 0.75", "O 122 (In4) 2.73 -1.29 1.85 1.78 1.95 0.89", "O 133 (In3Zn) 2.85 -1.61 -1.75 -1.65 -1.91 0.35", "O 129 (In4) 2.90 3.20 2.14 1.90 2.28 0.74", "O 96 (In4) 3.00 1.54 1.86 1.85 1.86 0.18", "O 109 (In4) 3.07 2.27 2.06 1.85 2.25 0.59", "In 0 (6 O) 3.09 122 -129 -127 -137 0.85", "O 75 (In4) 3.15 -2.17 -2.34 -2.15 -2.55 0.48", "In 21 (5 O) 3.27 165 196 194 207 0.87", "Zn 63 (5 O) 3.37 -24.4 -25.5 -26.1 -26.2 0.93", "In 15 (6 O) 3.55 -248 -265 -263 -282 0.30", "In 26 (5 O) 3.63 249 216 213 227 0.35", "O 151 (In2Zn) 3.66 4.67 4.77 4.29 5.11 0.15", "O 73 (In3Zn) 3.74 3.03 3.04 2.81 3.19 0.56", "In 16 (6 O) 3.81 235 218 216 227 0.14", "In 30 (7 O) 3.93 -272 -283 -283 -299 0.21", "O 171 (In3Zn) 3.94 1.98 1.92 1.69 2.09 0.66"]}, "run_times": ["r²SCAN ground state, with core levels and field gradients, in VASP, 2 runs (174 to 175 atoms): 562 to 717 s each on 16 vCPUs (AMD EPYC, Intel Xeon).", "LAK ground state, with core levels and field gradients, in VASP (175 atoms): 666 s on 16 vCPUs (AMD EPYC).", "HSE06 ground state, with core levels and field gradients, in VASP (175 atoms): 3,220 s on 16 vCPUs (Intel Xeon)."]}